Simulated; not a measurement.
{"formula": "RbGeCl5", "space_group": "Imm2", "property": "spin–orbit splittings at the band edges", "method": {"name": "r²SCAN with spin–orbit coupling", "program": "dft", "known_error": "In our tests on 11 semiconductors with no atom heavier than tellurium, r²SCAN's split-off energies were typically 5% under the measured ones (in Carrier and Wei, arXiv:cond-mat/0403409), while its gaps are usually too narrow, and its spin splittings have had only one test against measurement (Sakano et al., arXiv:1205.3005)."}, "notes": ["The bands, and so the gap, were made self-consistent with spin–orbit coupling, with no atom moved.", "The remaining notes are on the crystal's structure and ground state.", "The gap of a halide in r²SCAN+rVV10 is typically 25 to 35% too narrow, by our tests."], "structure": {"cell": {"a": 7.732, "b": 9.836, "c": 6.122}, "sites": [["Rb", "2a", 0, 0, 0], ["Ge", "2b", 0, 0.5, 0.0137], ["Cl", "2b", 0, 0.5, 0.6592], ["Cl", "4c", 0.2028, 0, 0.5127], ["Cl", "4d", 0, 0.3094, 0.1987]], "relaxed_in": "r²SCAN+rVV10", "starting_structure": "a calculated one from the Alexandria database"}, "values": {"r²SCAN_gap_without_the_coupling_eV": 3.17, "r²SCAN_gap_with_the_coupling_eV": 3.17, "valence_top_at": "Γ", "conduction_bottom_at": "Γ", "valence_spin_splitting_meV": 0, "valence_spin_splitting_coefficient_α_eV_Å": "under 0.05", "conduction_spin_splitting_meV": 0, "conduction_spin_splitting_coefficient_α_eV_Å": "under 0.05"}, "ground_state": {"method": "r²SCAN+rVV10", "program": "dft", "energy_above_hull_meV_per_atom": 120, "magnetic_order": "none"}, "notes_on_the_results": {"notes": ["Without the coupling, neither edge is a threefold level that lies clear of the other bands, so no split-off energy is given.", "Spins at the valence edge: the band's two branches lie within 1 meV of each other. Near Γ they have no splitting that is linear in k, or one with a coefficient under 0.05 eV Å. The fit gives about 0.018, which is too small to be resolved here.", "Spins at the conduction edge: the band's two branches lie within 1 meV of each other. Near Γ they have no splitting that is linear in k, or one with a coefficient under 0.05 eV Å."]}, "run_times": {"this_property": ["r²SCAN single point, 2 runs (7 atoms): 7 s (45 k-points) and 14 s (160 k-points) on 4 vCPUs (Intel Xeon).", "r²SCAN single point with band energies, 2 runs (7 atoms, 45 k-points): 12 s (bands at 4 k-points) and 25 s (bands at 71 k-points) on 4 vCPUs (Intel Xeon).", "r²SCAN+SOC single point with band energies (7 atoms, 45 k-points, with a search for the band edges over many further k-points): 20 s on 16 vCPUs (Intel Xeon).", "Together these used 9.2 vCPU-minutes."]}}